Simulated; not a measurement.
{"formula": "Na4BeBr6", "space_group": "Cc", "property": "orbital make-up of the electronic states", "method": {"name": "r²SCAN+rVV10, with Löwdin's projections of the states", "program": "our DFT code", "known_error": "In our tests on 61 crystals, our DFT code and VASP agreed within 0.05 eV on a centre and 1 point on a share nine times in ten, but another choice of orbitals often changes a share by 10 to 60% of itself, and typically moves a centre by 0.1 eV, or by 0.3 for an early metal's d and 0.7 for a metal's p."}, "notes": ["Our DFT code projects the states on free atoms' orbitals, made orthogonal by Löwdin's method, and our own script averages over energy, so counts and shares are approximate.", "A shell's centre is the mean energy of the middle 80% of its filled states, over all its element's atoms, and its marks are the means around their 10% and 90% points. Its count includes its share of the bonds, so a formally empty shell has one too.", "Energies are from the valence-band top, and states are counted down to −17 eV. A shell may have gaps between its marks, so its centre is a mean and needn't be a level. Weight in a distant band can pull a mark far out, and the centre too.", "The shares of the highest filled and the lowest empty state are means over any states that are degenerate with them. Those within 0.3 eV can differ, since a flatter band nearby can outweigh that state.", "These states are calculated without spin–orbit coupling, which would split Br 4p.", "The remaining notes are on the crystal's structure and ground state.", "The gap of a halide in r²SCAN+rVV10 is typically 25 to 35% too narrow, by our tests."], "caution": "Some of these results are doubtful; see the notes after them.", "values": {"filled_shells": {"Br 4p": {"electrons_per_atom": 5.6, "centre_eV": -1.02, "lower_mark_eV": -2.5, "upper_mark_eV": -0.3}}, "shares_within_0.3_eV_of_the_valence_band_top_percent": {"Br 4p": 99, "the rest": 1}, "shares_within_0.3_eV_of_the_conduction_band_bottom_percent": {"Br 4p": 2, "the rest": 98}, "shares_of_the_highest_filled_state_percent": {"Br 4p": 99, "the rest": 1}, "shares_of_the_lowest_empty_state_percent": {"the rest": 100}}, "structure": {"cell": {"a": 13.428, "b": 7.44, "c": 13.706, "beta": 111.08}, "sites": [["Na", "4a", 0, 0.1117, 0], ["Na", "4a", 0.1289, 0.3057, 0.3469], ["Na", "4a", 0.2921, 0.3318, 0.7016], ["Na", "4a", 0.3518, 0.1261, 0.0225], ["Be", "4a", 0.0593, 0.2383, 0.755], ["Br", "4a", 0.0836, 0.4747, 0.6662], ["Br", "4a", 0.1423, 0.2979, 0.9229], ["Br", "4a", 0.137, 0.0084, 0.7115], ["Br", "4a", 0.3153, 0.2409, 0.5147], ["Br", "4a", 0.389, 0.295, 0.2204], ["Br", "4a", 0.4508, 0.2779, 0.8964]], "relaxed_in": "r²SCAN+rVV10", "starting_structure": "a calculated one from the Alexandria database"}, "ground_state": {"method": "r²SCAN+rVV10", "program": "our DFT code", "energy_above_hull_meV_per_atom": 54, "magnetic_order": "none"}, "notes_on_the_results": {"notes": ["The rest of the states lies in shells that aren't named, such as most elements' outer s, or in no orbital, as between the atoms. At the conduction-band bottom it is so large that the named shells are a poor description. Most metals' empty p shells aren't projected on, so their neighbours' counts and shares take in part of that weight."]}, "run_times": {"this_property": ["Our DFT code, r²SCAN+rVV10 single point with density of states (22 atoms, 4×4×4 k-mesh, 9×9×9 k-mesh for the density of states): 3.2 min on 16 vCPUs (Intel Xeon)."]}}